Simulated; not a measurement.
{"formula": "V2Ru5SiB2", "space_group": "P4/mbm", "property": "relaxed structure and formation energy", "method": {"name": "r²SCAN", "program": "dft", "known_error": "On magnetic metals in our tests, it missed measured formation enthalpies by 0.08 eV per atom and volumes by 2% on average. Its competing phases and elements may have used any of our builds. Put on one zero, their energies agreed within 0.13 meV per atom in nine of ten, but about one magnetic run in fifty ended in another state."}, "notes": ["A learned potential took the relaxation's first steps, and DFT finished it. No distortion of lower symmetry was looked for, except any that an order of spins or orbitals brings, so the crystal may be unstable against one.", "The hull is built from a list of measured and predicted phases of these elements, in the same method. Most of those were relaxed by a learned potential and then loosely by DFT, which in a few left the potential's cell as it was.", "In our tests the cohesive energies of 22 transition metals missed by 0.4 eV per atom on average, and a compound carries its elements' errors in proportion.", "The states at the Fermi level are averaged over about 0.1 eV.", "A label such as Ru1 counts that element's sites, in the structure's order.", "Our list of phases has no other structure of this formula, so none was compared.", "r²SCAN can give a metal moments that are too large, or that the real one lacks, and can choose the wrong order."], "caution": "Some of these results are doubtful; see the notes after them.", "structure": {"cell": {"a": 9.068, "c": 2.882}, "sites": [["V", "4g", 0.1764, 0.6764, 0], ["Ru", "2c", 0, 0.5, 0.5], ["Ru", "8j", 0.0707, 0.2093, 0.5], ["Si", "2a", 0, 0, 0], ["B", "4g", 0.3743, 0.8743, 0]], "relaxed_in": "r²SCAN", "before_relaxation": {"source": "a calculated one from the Alexandria database", "space_group": "P4/mbm", "cell": {"a": 9.139, "c": 2.892}, "sites": [["V", "4g", 0.1762, 0.6762, 0], ["Ru", "2c", 0, 0.5, 0.5], ["Ru", "8j", 0.07, 0.2095, 0.5], ["Si", "2a", 0, 0, 0], ["B", "4g", 0.3741, 0.8741, 0]]}}, "values": {"formation_energy_eV_per_atom": -0.536, "energy_above_hull_meV_per_atom": 0, "cohesive_energy_eV_per_atom": 6.32, "band_gap_eV": 0.0, "states_at_fermi_level_per_eV_per_atom": 0.33, "unenhanced_sommerfeld_coefficient_mJ_per_K2_per_mol_of_atoms": 0.78, "density_g_per_cm3": 9.21, "volume_Å3_per_atom": 11.85, "magnetic_order": "ferromagnetic", "kind_of_order_is_decided_in_this_method": false, "net_moment_μB_per_formula_unit": 0.93, "dimensions_of_bonding": 3, "is_polar": false, "nearest_neighbours_Å": {"Ru–B": 2.14, "Ru–Si": 2.47, "V–B": 2.54}, "neighbours": {"V": "3 B (1 at 2.54 and 2 at 2.78 Å), 10 Ru (2 at 2.68, 4 at 2.72 and 4 at 2.86 Å) and 2 V at 2.88 Å", "Ru1": "4 B at 2.16 Å, 4 V at 2.68 Å and 6 Ru (4 at 2.71 and 2 at 2.88 Å)", "Ru2": "2 B at 2.14 Å (85° apart), 2 Si at 2.47 Å, 6 Ru at 2.71 to 2.88 Å and 4 V (2 at 2.72 and 2 at 2.86 Å)", "Si": "8 Ru at 2.47 Å [cube]", "B": "6 Ru (4 at 2.14 and 2 at 2.16 Å) and 3 V (1 at 2.54 and 2 at 2.78 Å)"}, "shortest_distances_of_other_pairs_Å": {"Si–Si": 2.88, "V–Si": 3.34}, "lowest_mixture_of_other_formulas": [{"formula": "Ru2VSi", "space_group": "Fm-3m", "share_of_atoms": 0.4, "formation_energy_eV_per_atom": -0.643, "structure_is_from": "the Materials Project"}, {"formula": "V7Ru6B8", "space_group": "P6/m", "share_of_atoms": 0.3, "formation_energy_eV_per_atom": -0.661, "structure_is_by_analogy": true}, {"formula": "RuB", "space_group": "P-6m2", "share_of_atoms": 0.171, "formation_energy_eV_per_atom": -0.356, "structure_is_by_analogy": true}, {"formula": "Ru", "share_of_atoms": 0.129}], "energy_above_that_mixture_meV_per_atom": -19}, "notes_on_the_results": {"notes": ["The formation energy is relative to bcc V, hcp Ru, diamond Si and α-rhombohedral B.", "The relaxed crystal is itself among the listed phases, one from Alexandria.", "The magnetic order is undecided, since the lowest states are too close to rank with confidence."]}, "run_times": {"relaxation_and_ground_state": ["The learned potential PET-OMat, first guess at the structure, which DFT may not use (20 atoms): 12 s on 4 vCPUs (AMD EPYC).", "r²SCAN single point, 4 runs (20 atoms): from 15 s (144 k-points, light settings) to 42 s (128 k-points, spin-polarised, light settings) on 4 vCPUs (AMD EPYC), summing to 1.9 min.", "r²SCAN single point, 9 runs (spin-polarised): from 12 s (20 atoms, 162 k-points, light settings) to 47 s (20 atoms, 352 k-points) on 16 vCPUs (AMD EPYC), summing to 3.9 min.", "r²SCAN relaxation, 3 runs (20 atoms, spin-polarised): from 25 s (144 k-points, 5 steps) to 66 s (352 k-points, 4 steps) on 16 vCPUs (AMD EPYC), summing to 2.1 min.", "r²SCAN single point, 5 runs (40 atoms, spin-polarised, light settings): from 44 s (72 k-points) to 95 s (81 k-points) on 16 vCPUs (AMD EPYC), summing to 5.3 min.", "r²SCAN single point with band energies (20 atoms, 352 k-points, bands at 120 k-points, spin-polarised): 36 s on 16 vCPUs (AMD EPYC).", "Together these used 3.3 vCPU-hours."]}}